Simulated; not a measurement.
{"formula": "MnBe2", "space_group": "P6_3/mmc", "property": "altermagnetism and spin splitting", "method": {"name": "r²SCAN", "program": "dft", "known_error": "Its classing of a given order agreed with a second analysis for all 137 antiferromagnets in our tests, so it is as sure as the calculated order and structure."}, "notes": ["The remaining notes are on the crystal's structure and ground state.", "r²SCAN can give a metal moments that are too large, or that the real one lacks, and can choose the wrong order.", "r²SCAN's large moments on Mn made several metals' volumes over 5% too large in our tests."], "caution": "The crystal's structure or ground state is in some doubt; see the notes after the results.", "structure": {"cell": {"a": 4.31, "c": 6.971}, "sites": [["Mn", "4f", "1/3", "2/3", 0.063], ["Be", "2a", 0, 0, 0], ["Be", "6h", 0.8316, 0.6632, 0.25]], "relaxed_in": "r²SCAN", "starting_structure": "a calculated one from the Materials Project"}, "values": {"is_altermagnet": false, "largest_spin_moment_within_a_sphere_μB": 3.08, "best_other_order_less_best_altermagnet_meV_per_magnetic_atom": -177}, "ground_state": {"method": "r²SCAN", "program": "dft", "energy_above_hull_meV_per_atom": 0, "magnetic_order": "antiferromagnetic"}, "notes_on_the_results": {"notes": ["In the calculated order, spins are opposed in all of the Mn–Mn pairs at 2.61 Å and in 2/3 at 2.64 Å. The real crystal's pattern can be another.", "It isn't an altermagnet, since a translation takes one spin's atoms to the other's, which makes the two spins' bands the same at every k-point. Of the orders that were searched, the best altermagnet lies 177 meV per Mn higher. That compares the best order of each sort on the structure and k-points of the search's rougher runs, and so leaves out what each gains by relaxing.", "The remaining notes are on the crystal's structure and ground state.", "In its magnetic order, a distortion strains the crystal by up to 1.0% and shifts atoms by up to 0.01 Å, which is averaged out in the structure that is given."]}}